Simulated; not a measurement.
{"formula": "ThOS", "space_group": "P4/nmm", "property": "relaxed structure and ground state", "method": {"name": "B3LYP", "program": "dft", "in_general": "The crystal is relaxed with density functional theory in a plane-wave PAW code, using B3LYP, a hybrid functional that was fitted to molecules, with a fifth of exact exchange, with spin. DFT starts from a learned potential's guess (PET-MAD or PET-OMat) where that lies near the starting structure, and from the starting structure too where the guess goes far. A few collinear magnetic orders are tried wherever a moment survives, and the relaxation keeps the starting symmetry unless such an order lowers it. All this is at 0 K, for perfectly ordered crystals, without zero-point energy, spin–orbit coupling, a Hubbard U or long-range dispersion forces. Here r²SCAN relaxes each crystal first and searches its magnetic orders. B3LYP then relaxes it again on a coarser k-mesh, and its energy is corrected to the usual mesh by the change that r²SCAN shows between the two. In HSE06, where we tested it, that leaves an error of about 2 meV per atom in an insulator, and up to 20 in a metal. Where both functionals give a crystal no moments and a gap of over 0.15 eV, and r²SCAN shows that the coarser mesh displaces its structure, that is corrected in the same way."}, "notes": ["Thorium has no stable isotope, so this crystal is radioactive."], "structure": {"origin_choice": 2, "cell": {"a": 4.006, "c": 6.857}, "sites": [["Th", "2c", 0.25, 0.25, 0.1987], ["O", "2a", 0.75, 0.25, 0], ["S", "2c", 0.25, 0.25, 0.6382]], "relaxed_in": "B3LYP", "starting_structure": "a measured one from the Crystallography Open Database", "before_relaxation": {"space_group": "P4/nmm", "origin_choice": 2, "cell": {"a": 3.958, "c": 6.747}, "sites": [["Th", "2c", 0.25, 0.25, 0.2008], ["O", "2a", 0.75, 0.25, 0], ["S", "2c", 0.25, 0.25, 0.6383]]}}, "values": {"volume_Å3_per_atom": 18.34, "density_g_per_cm3": 8.45, "formation_energy_eV_per_atom": -3.354, "band_gap_eV": 2.66, "least_direct_gap_eV": 2.66, "magnetic_order": "none"}, "measured": ["Measured at 100 K: a = 3.958 Å and c = 6.747 Å (Koscielski et al., Inorganic Chemistry, 2012; COD 4329799). The relaxed volume is 4.1% larger. In the measured cell, the relaxed fractional coordinates put every atom within 0.02 Å of its measured place."], "notes_on_the_results": {"notes": ["Relaxed ThOS: space group P4/nmm, 6 atoms in the primitive cell, 18.34 Å³ per atom, 8.45 g/cm³", "Neighbours: Th has 4 O at 2.42 Å and 5 S (1 at 3.01 and 4 at 3.05 Å) [1 more S at 3.84 Å]. O has 4 Th at 2.42 Å. S has 5 Th (1 at 3.01 and 4 at 3.05 Å). The shortest Th–Th distance is 3.93 Å.", "Formation energy: −3.354 eV per atom, from fcc Th (space group Fm-3m), O₂ molecules and orthorhombic S₈ (space group Fddd).", "Magnetism: no moments.", "r²SCAN had relaxed the crystal to 17.85 Å³ per atom.", "Band gap (B3LYP): 2.66 eV, direct, at Γ. On this structure r²SCAN's gap is 1.60 eV, and direct."]}, "run_times": {"this_calculation": ["r²SCAN single point, 4 runs (6 atoms): from 5 s (75 k-points) to 15 s (384 k-points) on 4 vCPUs, summing to 33 s.", "r²SCAN relaxation (6 atoms, 96 k-points, 7 steps): 8 s on 4 vCPUs (Intel Xeon).", "B3LYP relaxation (6 atoms, 75 k-points, 6 steps): 24 s on 16 vCPUs (AMD EPYC).", "r²SCAN single point with band energies, 2 runs (6 atoms, 96 k-points): 6 s (bands at 3 k-points) and 7 s (bands at 78 k-points) on 4 vCPUs (AMD EPYC).", "B3LYP single point (6 atoms, 108 k-points): 7 s on 16 vCPUs (AMD EPYC).", "Together these used 12 vCPU-minutes."]}}